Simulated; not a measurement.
{"material": "ScGe on F-terminated diamond(110)", "family": "contacts to diamond", "design": {"semiconductor": "diamond", "face": "(110)", "contact": "ScGe", "termination": "F"}, "name": "ScGe on F-terminated diamond(110)", "semiconductor": "diamond", "semiconductor_face": "(110)", "contact": "ScGe", "contact_structure": "CrB type", "contact_space_group": "Cmcm", "spin": "none, so any magnetic order is left out", "terminating_element": "F", "segregated_element": null, "method": "Periodic cells of alternating semiconductor and contact, each with two interfaces and its own orientation of the contact, which takes the strain. The learned potential PET-MAD chose each cell's endings and arrangement. Our DFT code then relaxed all but the semiconductor's middle in r²SCAN (PAW, 480 eV). That build's own runs of the bulk crystals set its energies and levels against tables of the crystals' lattices, energies of formation and HSE06 band edges. Those tables and the comparison with measurements were made beforehand, with older builds of our DFT code. A barrier joins r²SCAN's Fermi level to the bulk's HSE06 band edges through the electrostatic potential in that middle, with spin–orbit coupling in the valence edge. It and the interface energy are means of the cell's two interfaces. The interface energy is against the bulk semiconductor and the strained contact, whose strain energy is the learned potential's, at the chemical potentials given, which are in the middle of any range that is left free, and against the pure element for any added atoms. That with no reservoir has each cell at the potentials that favour it least, of those that the two crystals allow. A relaxation has settled once its forces are under 0.12 eV/Å and the next step promises under 0.03 eV, or once they are under 0.35 eV/Å and two steps have gained under 0.03 eV.", "check_against_measurements": {"summary": "This method failed its comparison with measurements on such contacts. Against published hole barriers of 38 contacts on bare or terminated diamond, it was 0.62 eV off (root mean square), and 0.31 eV too high on average. The difference between two contacts or terminations was 0.66 eV off, which ties with the 0.67 eV of predicting none. Compounds and interface energies are unchecked. That comparison came before terminated faces were made to keep their order, and a rerun of most of those cases was no better. The calculated gap is 5.30 eV, against a measured 5.47 (as quoted by Baumann and Nemanich, Journal of Applied Physics 83, 2072, 1998). So these values are this method's, and aren't known to be a real contact's.", "properties": {}}, "notes": ["the interface energy includes the added atoms' binding, against their own gas or crystal, so it can be negative", "every interface is clean and at 0 K; the search lets the outer 3 to 4 Å of each crystal mix, which for a reactive metal can take up most or all of the contact, as that may be only 11 Å thick", "the search is short and can miss the lowest arrangement, and the barriers have no image lowering or band bending", "the k-mesh is shifted to leave out the zone's centre, so states at a band's very edge aren't sampled; a negative barrier means that the Fermi level lies in the band, and its size is rough", "VASP supplied the band edges' small steps from the k-mesh to the true extrema, and the spin–orbit shift", "each face has one terminating atom for each of its outer atoms, and the search favoured arrangements that keep that layer on it under the contact"], "caution": "Some of these results are doubtful; see the notes after them.", "electron_barrier_eV": 1.23, "hole_barrier_eV": 4.07, "hse06_band_gap_eV": 5.3, "interface_energy_J_per_m2": -5.01, "interface_energy_with_no_reservoir_J_per_m2": -4.88, "values_are": "means over the cells", "cells_without_a_result": 0, "barrier_standard_error_eV": 0.65, "barrier_standard_error_is": "from these cells' scatter", "chemical_potentials_against_the_elements_eV": {"C": 0.0, "Sc": -0.91, "Ge": -0.91}, "cells": [{"contact_face": "(130)", "contact_strains_percent": [-3.8, -5.5], "area_angstrom2": 53.8, "formula": "C168F24Ge16Sc20", "electron_barrier_eV": 3.15, "hole_barrier_eV": 2.14, "interface_energy_J_per_m2": -9.1, "rough_electron_barriers_at_the_semiconductors_upper_and_lower_faces_from_the_field_in_its_middle_eV": [3.02, 3.29], "k_mesh": [4, 4, 1], "largest_force_eV_per_angstrom": 0.265, "relaxation_settled": true, "thickest_mixed_layer_angstrom": 0.0, "contact_atoms": 36, "contact_atoms_over_3.6_angstrom_from_the_semiconductors": 34, "structure_from_the_learned_potential": {"lattice_angstrom": [[0.0, 7.121, 0.0], [-7.553, 0.0, 0.0], [2.884, -3.54, 33.636]], "species": ["Sc", "Sc", "Sc", "Sc", "Ge", "Ge", "Ge", "Ge", "Sc", "Sc", "Sc", "Sc", "F", "F", "F", "F", "F", "F", "F", "F", "F", "F", "F", "F", "C", "C", "C", "C", "C", "C", "C", "C", "C", "C", "C", "C", "C", "C", "C", "C", "C", "C", "C", "C", "C", "C", "C", "C", "C", "C", "C", "C", "C", "C", "C", "C", "C", "C", "C", "C", "C", "C", "C", "C", "C", "C", "C", "C", "C", "C", "C", "C", "C", "C", "C", "C", "C", "C", "C", "C", "C", "C", "C", "C", "C", "C", "C", "C", "C", "C", "C", "C", "C", "C", "C", "C", "C", "C", "C", "C", "C", "C", "C", "C", "C", "C", "C", "C", "C", "C", "C", "C", "C", "C", "C", "C", "C", "C", "C", "C", "C", "C", "C", "C", "C", "C", "C", "C", "C", "C", "C", "C", "C", "C", "C", "C", "C", "C", "C", "C", "C", "C", "C", "C", "C", "C", "C", "C", "C", "C", "C", "C", "C", "C", "C", "C", "C", "C", "C", "C", "C", "C", "C", "C", "C", "C", "C", "C", "C", "C", "C", "C", "C", "C", "C", "C", "C", "C", "C", "C", "C", "C", "C", "C", "C", "C", "C", "C", "C", "C", "C", "C", "F", "F", "F", "F", "F", "F", "F", "F", "F", "F", "F", "F", "Sc", "Sc", "Sc", "Sc", "Ge", "Ge", "Ge", "Ge", "Sc", "Sc", "Sc", "Sc", "Ge", "Ge", "Ge", "Ge", "Sc", "Sc", "Sc", "Sc", "Ge", "Ge", "Ge", "Ge"], "cartesian_positions_angstrom": [[-4.012, 4.329, -15.573], [-4.012, 0.769, -15.573], [-1.08, 2.554, -15.249], [-1.08, 6.114, -15.248], [-5.808, 2.55, -14.387], [-5.809, 6.11, -14.387], [-2.142, 4.332, -13.629], [-2.142, 0.773, -13.63], [-7.105, 0.778, -12.826], [-7.104, 4.338, -12.826], [-3.756, 2.527, -12.591], [-3.756, 6.088, -12.594], [0.024, 6.602, -10.753], [-7.54, 3.032, -10.759], [-5.035, 3.065, -10.71], [-2.5, 3.071, -10.716], [-5.021, 6.639, -10.712], [-2.516, 6.631, -10.713], [-6.272, 1.217, -10.602], [-3.783, 1.219, -10.598], [-6.258, 4.766, -10.604], [-3.78, 4.778, -10.605], [-1.241, 1.203, -10.584], [-1.256, 4.765, -10.596], [-7.542, 6.193, -9.398], [0.005, 2.637, -9.399], [-5.028, 2.625, -9.374], [-2.51, 2.625, -9.387], [-2.514, 6.186, -9.387], [-5.026, 6.184, -9.382], [-1.251, 5.363, -9.366], [-6.292, 1.811, -9.357], [-6.286, 5.363, -9.361], [-1.249, 1.806, -9.366], [-3.77, 1.806, -9.35], [-3.771, 5.36, -9.351], [-5.028, 3.58, -8.19], [-2.512, 3.573, -8.193], [-2.513, 0.017, -8.198], [-7.548, 0.02, -8.199], [-7.542, 3.583, -8.197], [-5.03, 0.018, -8.2], [-6.288, 4.434, -8.18], [-1.25, 4.442, -8.174], [-3.773, 0.873, -8.178], [-3.77, 4.431, -8.174], [-6.291, 0.875, -8.179], [-1.25, 0.881, -8.178], [-5.028, 2.668, -6.922], [-2.511, 2.663, -6.925], [-2.514, 6.23, -6.93], [-7.548, 6.225, -6.93], [-6.291, 5.338, -6.923], [-5.035, 6.228, -6.93], [-3.771, 1.778, -6.924], [-7.549, 2.668, -6.928], [-1.256, 5.346, -6.924], [-3.774, 5.342, -6.924], [-6.288, 1.783, -6.919], [-1.253, 1.781, -6.923], [-6.286, 4.451, -5.664], [-5.029, 3.564, -5.663], [0.008, 3.566, -5.666], [-2.514, -0.006, -5.664], [-5.035, 7.123, -5.67], [-7.547, 0.0, -5.665], [-2.514, 3.559, -5.668], [-1.255, 4.458, -5.665], [-3.771, 4.455, -5.665], [-3.769, 0.889, -5.663], [-1.256, 0.889, -5.666], [-6.294, 0.891, -5.661], [-1.255, 5.347, -4.398], [-2.52, 2.67, -4.404], [-7.548, 6.232, -4.406], [-2.516, 6.231, -4.401], [-5.031, 6.231, -4.407], [-7.552, 2.67, -4.409], [-1.258, 1.784, -4.402], [-6.291, 5.344, -4.407], [-5.036, 2.666, -4.405], [-3.778, 1.782, -4.404], [-6.295, 1.784, -4.405], [-3.772, 5.345, -4.404], [0.0, 0.0, -3.147], [-1.259, 4.451, -3.147], [0.0, 3.561, -3.147], [-1.259, 0.89, -3.147], [-5.036, 0.0, -3.147], [-6.294, 4.451, -3.147], [-5.036, 3.561, -3.147], [-6.294, 0.89, -3.147], [-2.518, 0.0, -3.147], [-3.777, 4.451, -3.147], [-2.518, 3.561, -3.147], [-3.777, 0.89, -3.147], [-6.294, 1.78, -1.888], [0.0, 6.231, -1.888], [-6.294, 5.341, -1.888], [0.0, 2.67, -1.888], [-3.777, 1.78, -1.888], [-5.036, 6.231, -1.888], [-3.777, 5.341, -1.888], [-5.036, 2.67, -1.888], [-1.259, 1.78, -1.888], [-2.518, 6.231, -1.888], [-1.259, 5.341, -1.888], [-2.518, 2.67, -1.888], [-5.036, 3.561, -0.629], [-6.294, 0.89, -0.629], [-5.036, 0.0, -0.629], [-6.294, 4.451, -0.629], [-2.518, 3.561, -0.629], [-3.777, 0.89, -0.629], [-2.518, 0.0, -0.629], [-3.777, 4.451, -0.629], [0.0, 3.561, -0.629], [-1.259, 0.89, -0.629], [0.0, 0.0, -0.629], [-1.259, 4.451, -0.629], [-3.777, 5.341, 0.629], [-5.036, 2.67, 0.629], [-3.777, 1.78, 0.629], [-5.036, 6.231, 0.629], [-1.259, 5.341, 0.629], [-2.518, 2.67, 0.629], [-1.259, 1.78, 0.629], [-2.518, 6.231, 0.629], [-6.294, 5.341, 0.629], [-7.553, 2.67, 0.629], [-6.294, 1.78, 0.629], [-7.553, 6.231, 0.629], [-2.518, 0.0, 1.888], [-3.777, 4.451, 1.888], [-2.518, 3.561, 1.888], [-3.777, 0.89, 1.888], [0.0, 0.0, 1.888], [-1.259, 4.451, 1.888], [0.0, 3.561, 1.888], [-1.259, 0.89, 1.888], [-5.036, 0.0, 1.888], [-6.294, 4.451, 1.888], [-5.036, 3.561, 1.888], [-6.294, 0.89, 1.888], [-1.259, 1.78, 3.147], [-2.518, 6.231, 3.147], [-1.259, 5.341, 3.147], [-2.518, 2.67, 3.147], [-6.294, 1.78, 3.147], [-7.553, 6.231, 3.147], [-6.294, 5.341, 3.147], [-7.553, 2.67, 3.147], [-3.777, 1.78, 3.147], [-5.036, 6.231, 3.147], [-3.777, 5.341, 3.147], [-5.036, 2.67, 3.147], [-5.037, 3.562, 4.402], [-2.515, 3.564, 4.401], [-1.259, 4.448, 4.404], [-6.291, 4.445, 4.403], [-5.038, 7.126, 4.398], [-1.26, 0.885, 4.406], [-2.516, 0.002, 4.4], [-0.004, 3.566, 4.396], [-0.0, 0.004, 4.397], [-6.294, 0.887, 4.402], [-3.778, 0.886, 4.406], [-3.777, 4.443, 4.405], [-2.521, 6.221, 5.655], [-7.546, 6.216, 5.658], [-7.558, 2.652, 5.653], [-5.033, 2.656, 5.658], [-5.031, 6.221, 5.653], [-2.515, 2.666, 5.662], [-6.294, 1.798, 5.671], [-1.259, 5.363, 5.666], [-6.289, 5.357, 5.669], [-1.264, 1.792, 5.672], [-3.77, 1.801, 5.684], [-3.779, 5.36, 5.679], [-0.002, 0.029, 6.831], [-5.036, 0.027, 6.842], [-7.549, 3.588, 6.827], [-2.523, 0.021, 6.841], [-5.027, 3.593, 6.838], [-2.517, 3.589, 6.845], [-6.299, 0.848, 6.854], [-6.294, 4.41, 6.856], [-1.262, 0.843, 6.857], [-1.256, 4.408, 6.855], [-3.776, 0.85, 6.881], [-3.768, 4.418, 6.878], [-2.522, 6.543, 8.066], [-5.048, 6.554, 8.091], [-2.497, 2.986, 8.064], [-5.039, 2.994, 8.085], [0.01, 6.582, 8.094], [-7.537, 3.025, 8.089], [-6.294, 1.291, 8.182], [-1.26, 4.851, 8.183], [-1.261, 1.288, 8.183], [-6.287, 4.865, 8.186], [-3.777, 1.259, 8.237], [-3.779, 4.832, 8.234], [-7.568, 0.774, 10.068], [-7.566, 4.335, 10.068], [-4.21, 6.144, 10.299], [-4.209, 2.584, 10.297], [-1.623, 2.577, 11.107], [-1.623, 6.137, 11.108], [-5.51, 4.355, 11.857], [-5.511, 0.796, 11.857], [-2.684, 0.795, 12.724], [-2.684, 4.355, 12.725], [-7.307, 2.573, 13.049], [-7.307, 6.133, 13.049], [-4.526, 2.576, 13.585], [-4.525, 6.136, 13.585], [-0.929, 0.793, 14.815], [-0.929, 4.354, 14.815], [-5.622, 0.792, 15.348], [-5.622, 4.353, 15.348], [-2.812, 2.573, 15.76], [-2.812, 6.134, 15.76], [-7.503, 2.572, 16.298], [-7.503, 6.133, 16.298], [-3.908, 0.795, 17.525], [-3.908, 4.355, 17.525]]}, "structure_relaxed_in_r2scan": {"lattice_angstrom": [[0.0, 7.121, 0.0], [-7.553, 0.0, 0.0], [3.664, -3.331, 37.214]], "species": ["Sc", "Sc", "Sc", "Sc", "Ge", "Ge", "Ge", "Ge", "Sc", "Sc", "Sc", "Sc", "F", "F", "F", "F", "F", "F", "F", "F", "F", "F", "F", "F", "C", "C", "C", "C", "C", "C", "C", "C", "C", "C", "C", "C", "C", "C", "C", "C", "C", "C", "C", "C", "C", "C", "C", "C", "C", "C", "C", "C", "C", "C", "C", "C", "C", "C", "C", "C", "C", "C", "C", "C", "C", "C", "C", "C", "C", "C", "C", "C", "C", "C", "C", "C", "C", "C", "C", "C", "C", "C", "C", "C", "C", "C", "C", "C", "C", "C", "C", "C", "C", "C", "C", "C", "C", "C", "C", "C", "C", "C", "C", "C", "C", "C", "C", "C", "C", "C", "C", "C", "C", "C", "C", "C", "C", "C", "C", "C", "C", "C", "C", "C", "C", "C", "C", "C", "C", "C", "C", "C", "C", "C", "C", "C", "C", "C", "C", "C", "C", "C", "C", "C", "C", "C", "C", "C", "C", "C", "C", "C", "C", "C", "C", "C", "C", "C", "C", "C", "C", "C", "C", "C", "C", "C", "C", "C", "C", "C", "C", "C", "C", "C", "C", "C", "C", "C", "C", "C", "C", "C", "C", "C", "C", "C", "C", "C", "C", "C", "C", "C", "F", "F", "F", "F", "F", "F", "F", "F", "F", "F", "F", "F", "Sc", "Sc", "Sc", "Sc", "Ge", "Ge", "Ge", "Ge", "Sc", "Sc", "Sc", "Sc", "Ge", "Ge", "Ge", "Ge", "Sc", "Sc", "Sc", "Sc", "Ge", "Ge", "Ge", "Ge"], "cartesian_positions_angstrom": [[-4.76, 3.73, -17.314], [-4.751, 0.18, -17.275], [-2.004, 1.947, -16.742], [-1.858, 5.513, -17.002], [-6.725, 1.937, -16.272], [-6.691, 5.506, -16.297], [-3.045, 4.065, -15.126], [-3.036, -0.165, -15.12], [-7.881, 0.177, -14.179], [-7.902, 3.779, -14.178], [-4.677, 2.01, -14.132], [-5.124, 7.84, -11.009], [0.306, 6.793, -10.696], [-8.416, 1.973, -13.418], [-6.064, 3.34, -13.446], [-2.583, 3.067, -10.725], [-7.914, 5.539, -13.214], [-2.715, 6.843, -10.694], [-6.108, 0.614, -13.079], [-3.917, 1.65, -12.365], [-6.279, 4.549, -10.504], [-3.919, 4.744, -10.626], [-1.119, 1.274, -10.661], [-1.173, 4.768, -10.695], [-7.494, 6.2, -9.421], [0.029, 2.61, -9.26], [-5.037, 2.553, -9.223], [-2.563, 2.581, -9.45], [-2.554, 6.208, -9.457], [-5.044, 6.26, -9.393], [-1.24, 5.404, -9.492], [-6.284, 1.887, -9.396], [-6.256, 5.348, -9.363], [-1.221, 1.834, -9.412], [-3.842, 1.764, -9.36], [-3.829, 5.39, -9.409], [-5.028, 3.602, -8.189], [-2.523, 3.575, -8.246], [-2.527, -0.001, -8.209], [-7.538, 0.009, -8.206], [-7.551, 3.592, -8.181], [-5.043, -0.015, -8.146], [-6.285, 4.453, -8.153], [-1.259, 4.465, -8.223], [-3.791, 0.855, -8.16], [-3.778, 4.454, -8.201], [-6.289, 0.875, -8.179], [-1.257, 0.866, -8.211], [-5.03, 2.668, -6.91], [-2.518, 2.673, -6.951], [-2.515, 6.229, -6.936], [-7.551, 6.226, -6.929], [-6.29, 5.341, -6.904], [-5.037, 6.23, -6.893], [-3.774, 1.774, -6.914], [-7.556, 2.676, -6.903], [-1.263, 5.344, -6.94], [-3.771, 5.342, -6.926], [-6.295, 1.788, -6.922], [-1.26, 1.781, -6.937], [-6.294, 4.451, -5.654], [-5.032, 3.562, -5.659], [-0.001, 3.561, -5.653], [-2.516, 0.0, -5.67], [-5.03, 7.122, -5.651], [-7.556, 0.003, -5.672], [-2.515, 3.562, -5.68], [-1.257, 4.45, -5.673], [-3.773, 4.451, -5.669], [-3.771, 0.894, -5.655], [-1.261, 0.892, -5.672], [-6.294, 0.888, -5.664], [-1.259, 5.342, -4.411], [-2.517, 2.673, -4.412], [-7.553, 6.231, -4.409], [-2.515, 6.231, -4.409], [-5.033, 6.232, -4.4], [-7.553, 2.668, -4.4], [-1.26, 1.782, -4.408], [-6.293, 5.342, -4.4], [-5.035, 2.668, -4.403], [-3.773, 1.782, -4.401], [-6.294, 1.779, -4.406], [-3.773, 5.34, -4.407], [0.0, 0.0, -3.147], [-1.259, 4.451, -3.147], [0.0, 3.561, -3.147], [-1.259, 0.89, -3.147], [-5.036, 0.0, -3.147], [-6.294, 4.451, -3.147], [-5.036, 3.561, -3.147], [-6.294, 0.89, -3.147], [-2.518, 0.0, -3.147], [-3.777, 4.451, -3.147], [-2.518, 3.561, -3.147], [-3.777, 0.89, -3.147], [-6.294, 1.78, -1.888], [0.0, 6.231, -1.888], [-6.294, 5.341, -1.888], [0.0, 2.67, -1.888], [-3.777, 1.78, -1.888], [-5.036, 6.231, -1.888], [-3.777, 5.341, -1.888], [-5.036, 2.67, -1.888], [-1.259, 1.78, -1.888], [-2.518, 6.231, -1.888], [-1.259, 5.341, -1.888], [-2.518, 2.67, -1.888], [-5.036, 3.561, -0.629], [-6.294, 0.89, -0.629], [-5.036, 0.0, -0.629], [-6.294, 4.451, -0.629], [-2.518, 3.561, -0.629], [-3.777, 0.89, -0.629], [-2.518, 0.0, -0.629], [-3.777, 4.451, -0.629], [0.0, 3.561, -0.629], [-1.259, 0.89, -0.629], [0.0, 0.0, -0.629], [-1.259, 4.451, -0.629], [-3.777, 5.341, 0.629], [-5.036, 2.67, 0.629], [-3.777, 1.78, 0.629], [-5.036, 6.231, 0.629], [-1.259, 5.341, 0.629], [-2.518, 2.67, 0.629], [-1.259, 1.78, 0.629], [-2.518, 6.231, 0.629], [-6.294, 5.341, 0.629], [-7.553, 2.67, 0.629], [-6.294, 1.78, 0.629], [-7.553, 6.231, 0.629], [-2.518, 0.0, 1.888], [-3.777, 4.451, 1.888], [-2.518, 3.561, 1.888], [-3.777, 0.89, 1.888], [0.0, 0.0, 1.888], [-1.259, 4.451, 1.888], [0.0, 3.561, 1.888], [-1.259, 0.89, 1.888], [-5.036, 0.0, 1.888], [-6.294, 4.451, 1.888], [-5.036, 3.561, 1.888], [-6.294, 0.89, 1.888], [-1.259, 1.78, 3.147], [-2.518, 6.231, 3.147], [-1.259, 5.341, 3.147], [-2.518, 2.67, 3.147], [-6.294, 1.78, 3.147], [-7.553, 6.231, 3.147], [-6.294, 5.341, 3.147], [-7.553, 2.67, 3.147], [-3.777, 1.78, 3.147], [-5.036, 6.231, 3.147], [-3.777, 5.341, 3.147], [-5.036, 2.67, 3.147], [-5.035, 3.568, 4.407], [-2.515, 3.557, 4.411], [-1.26, 4.44, 4.407], [-6.294, 4.45, 4.395], [-5.034, 7.13, 4.4], [-1.256, 0.89, 4.418], [-2.515, 0.004, 4.405], [-0.002, 3.556, 4.406], [-0.002, -0.001, 4.397], [-6.295, 0.891, 4.407], [-3.779, 0.896, 4.394], [-3.775, 4.445, 4.395], [-2.517, 6.219, 5.66], [-7.548, 6.195, 5.658], [-7.549, 2.66, 5.684], [-5.039, 2.664, 5.718], [-5.033, 6.195, 5.666], [-2.51, 2.662, 5.686], [-6.298, 1.827, 5.711], [-1.255, 5.333, 5.675], [-6.295, 5.352, 5.636], [-1.262, 1.781, 5.711], [-3.782, 1.826, 5.69], [-3.774, 5.376, 5.667], [0.051, 0.021, 6.791], [-5.037, 0.115, 6.738], [-7.484, 3.608, 6.857], [-2.574, 0.015, 6.866], [-5.02, 3.724, 6.796], [-2.562, 3.604, 6.906], [-6.307, 0.764, 6.745], [-6.275, 4.499, 6.852], [-1.237, 0.789, 6.931], [-1.232, 4.391, 6.907], [-3.83, 0.81, 6.733], [-3.814, 4.392, 6.757], [-2.749, 6.449, 8.052], [-4.945, 6.344, 9.355], [-2.717, 2.971, 8.123], [-5.732, 3.754, 10.137], [-0.076, 6.639, 9.929], [-7.31, 2.983, 8.121], [-5.633, 1.374, 11.12], [-1.071, 5.018, 8.177], [-1.225, 1.283, 8.209], [-5.83, 5.969, 11.669], [-3.261, 1.191, 10.545], [-3.441, 4.641, 10.679], [-7.339, 0.369, 11.714], [-6.513, 5.203, 9.002], [-3.983, 6.544, 11.158], [-4.187, 2.881, 11.285], [-1.406, 2.634, 12.64], [-1.517, 5.637, 12.777], [-5.329, 3.883, 13.897], [-5.291, 0.454, 13.959], [-2.589, 0.475, 14.345], [-2.666, 3.978, 14.56], [-7.304, 2.198, 14.913], [-7.307, 5.71, 14.905], [-4.46, 2.182, 15.537], [-4.485, 5.75, 15.456], [-0.931, 0.401, 16.608], [-0.918, 3.964, 16.671], [-5.635, 0.388, 17.196], [-5.61, 3.973, 17.204], [-2.787, 2.183, 17.681], [-2.776, 5.736, 17.643], [-7.503, 2.179, 18.124], [-7.495, 5.738, 18.196], [-3.955, 0.372, 19.348], [-3.939, 3.989, 19.372]]}}, {"contact_face": "(010)", "contact_strains_percent": [-5.5, -5.9], "area_angstrom2": 53.8, "formula": "C156F24Ge24Sc24", "electron_barrier_eV": 0.37, "hole_barrier_eV": 4.93, "interface_energy_J_per_m2": -3.6, "rough_electron_barriers_at_the_semiconductors_upper_and_lower_faces_from_the_field_in_its_middle_eV": [0.27, 0.47], "k_mesh": [4, 4, 1], "largest_force_eV_per_angstrom": 0.166, "relaxation_settled": true, "thickest_mixed_layer_angstrom": 0.0, "contact_atoms": 48, "contact_atoms_over_3.6_angstrom_from_the_semiconductors": 48, "structure_from_the_learned_potential": {"lattice_angstrom": [[0.0, 7.121, 0.0], [-7.553, 0.0, 0.0], [0.274, 1.786, 35.31]], "species": ["Sc", "Sc", "Sc", "Sc", "Ge", "Ge", "Ge", "Ge", "Ge", "Ge", "Ge", "Ge", "Sc", "Sc", "Sc", "Sc", "F", "F", "F", "F", "F", "F", "F", "F", "F", "F", "F", "F", "C", "C", "C", "C", "C", "C", "C", "C", "C", "C", "C", "C", "C", "C", "C", "C", "C", "C", "C", "C", "C", "C", "C", "C", "C", "C", "C", "C", "C", "C", "C", "C", "C", "C", "C", "C", "C", "C", "C", "C", "C", "C", "C", "C", "C", "C", "C", "C", "C", "C", "C", "C", "C", "C", "C", "C", "C", "C", "C", "C", "C", "C", "C", "C", "C", "C", "C", "C", "C", "C", "C", "C", "C", "C", "C", "C", "C", "C", "C", "C", "C", "C", "C", "C", "C", "C", "C", "C", "C", "C", "C", "C", "C", "C", "C", "C", "C", "C", "C", "C", "C", "C", "C", "C", "C", "C", "C", "C", "C", "C", "C", "C", "C", "C", "C", "C", "C", "C", "C", "C", "C", "C", "C", "C", "C", "C", "C", "C", "C", "C", "C", "C", "C", "C", "C", "C", "C", "C", "C", "C", "C", "C", "C", "C", "C", "C", "C", "C", "C", "C", "C", "C", "C", "C", "C", "C", "F", "F", "F", "F", "F", "F", "F", "F", "F", "F", "F", "F", "Sc", "Sc", "Sc", "Sc", "Ge", "Ge", "Ge", "Ge", "Ge", "Ge", "Ge", "Ge", "Sc", "Sc", "Sc", "Sc", "Sc", "Sc", "Sc", "Sc", "Ge", "Ge", "Ge", "Ge", "Ge", "Ge", "Ge", "Ge", "Sc", "Sc", "Sc", "Sc"], "cartesian_positions_angstrom": [[-0.591, 5.779, -14.587], [-0.591, 2.218, -14.587], [-4.366, 5.779, -14.587], [-4.366, 2.219, -14.587], [-6.256, 0.439, -14.041], [-6.256, 4.0, -14.042], [-2.479, 0.438, -14.038], [-2.479, 3.999, -14.038], [-6.256, 5.785, -12.264], [-6.256, 2.224, -12.263], [-2.48, 5.782, -12.26], [-2.48, 2.221, -12.259], [-4.371, 0.438, -11.507], [-4.37, 3.998, -11.507], [-0.591, 0.442, -11.507], [-0.59, 4.003, -11.508], [-1.258, 1.352, -9.409], [-3.773, 1.354, -9.403], [-7.556, 6.633, -9.387], [-3.768, 4.91, -9.401], [-1.244, 4.908, -9.405], [-7.558, 3.077, -9.387], [-5.041, 6.626, -9.387], [-5.035, 3.069, -9.386], [-2.504, 3.066, -9.373], [-6.299, 1.357, -9.388], [-2.52, 6.617, -9.364], [-6.294, 4.918, -9.382], [-7.552, 3.592, -8.1], [-1.259, 0.859, -8.105], [-7.552, 0.032, -8.1], [-3.771, 4.417, -8.099], [-5.032, 3.593, -8.103], [-2.513, 3.587, -8.103], [-5.036, 0.03, -8.101], [-6.293, 4.416, -8.105], [-2.518, 0.028, -8.099], [-6.293, 0.86, -8.105], [-1.256, 4.419, -8.103], [-3.776, 0.857, -8.101], [-0.001, 2.65, -6.916], [-1.256, 5.359, -6.918], [-5.03, 6.214, -6.915], [-5.034, 2.657, -6.913], [-6.291, 5.351, -6.915], [-3.778, 1.802, -6.918], [-3.773, 5.359, -6.915], [-1.26, 1.799, -6.917], [-2.513, 6.218, -6.909], [-2.518, 2.66, -6.91], [-7.55, 6.215, -6.917], [-6.293, 1.796, -6.915], [-5.036, 0.002, -5.657], [-2.516, 3.562, -5.652], [-3.778, 0.89, -5.659], [-5.035, 3.564, -5.65], [-0.0, -0.002, -5.656], [-1.254, 0.888, -5.657], [-1.255, 4.448, -5.66], [-2.518, 0.003, -5.653], [-6.295, 0.889, -5.656], [-6.296, 4.447, -5.655], [-7.554, 3.56, -5.659], [-3.774, 4.449, -5.654], [-5.032, 6.232, -4.405], [-6.292, 5.342, -4.402], [-2.52, 2.669, -4.399], [-1.258, 1.782, -4.403], [-5.037, 2.667, -4.4], [-3.779, 1.778, -4.402], [-3.774, 5.344, -4.401], [0.004, 6.229, -4.403], [-2.514, 6.231, -4.397], [-1.256, 5.341, -4.404], [-7.552, 2.672, -4.404], [-6.297, 1.779, -4.4], [0.0, 0.0, -3.147], [-1.259, 4.451, -3.147], [0.0, 3.561, -3.147], [-1.259, 0.89, -3.147], [-5.036, 0.0, -3.147], [-6.294, 4.451, -3.147], [-5.036, 3.561, -3.147], [-6.294, 0.89, -3.147], [-2.518, 0.0, -3.147], [-3.777, 4.451, -3.147], [-2.518, 3.561, -3.147], [-3.777, 0.89, -3.147], [-6.294, 1.78, -1.888], [0.0, 6.231, -1.888], [-6.294, 5.341, -1.888], [0.0, 2.67, -1.888], [-3.777, 1.78, -1.888], [-5.036, 6.231, -1.888], [-3.777, 5.341, -1.888], [-5.036, 2.67, -1.888], [-1.259, 1.78, -1.888], [-2.518, 6.231, -1.888], [-1.259, 5.341, -1.888], [-2.518, 2.67, -1.888], [-5.036, 3.561, -0.629], [-6.294, 0.89, -0.629], [-5.036, 0.0, -0.629], [-6.294, 4.451, -0.629], [-2.518, 3.561, -0.629], [-3.777, 0.89, -0.629], [-2.518, 0.0, -0.629], [-3.777, 4.451, -0.629], [0.0, 3.561, -0.629], [-1.259, 0.89, -0.629], [0.0, 0.0, -0.629], [-1.259, 4.451, -0.629], [-3.777, 5.341, 0.629], [-5.036, 2.67, 0.629], [-3.777, 1.78, 0.629], [-5.036, 6.231, 0.629], [-1.259, 5.341, 0.629], [-2.518, 2.67, 0.629], [-1.259, 1.78, 0.629], [-2.518, 6.231, 0.629], [-6.294, 5.341, 0.629], [-7.553, 2.67, 0.629], [-6.294, 1.78, 0.629], [-7.553, 6.231, 0.629], [-2.518, 0.0, 1.888], [-3.777, 4.451, 1.888], [-2.518, 3.561, 1.888], [-3.777, 0.89, 1.888], [0.0, 0.0, 1.888], [-1.259, 4.451, 1.888], [0.0, 3.561, 1.888], [-1.259, 0.89, 1.888], [-5.036, 0.0, 1.888], [-6.294, 4.451, 1.888], [-5.036, 3.561, 1.888], [-6.294, 0.89, 1.888], [-1.259, 1.78, 3.147], [-2.518, 6.231, 3.147], [-1.259, 5.341, 3.147], [-2.518, 2.67, 3.147], [-6.294, 1.78, 3.147], [-7.553, 6.231, 3.147], [-6.294, 5.341, 3.147], [-7.553, 2.67, 3.147], [-3.777, 1.78, 3.147], [-5.036, 6.231, 3.147], [-3.777, 5.341, 3.147], [-5.036, 2.67, 3.147], [-2.518, -0.001, 4.4], [-3.774, 4.448, 4.399], [-2.516, 3.559, 4.403], [-6.296, 4.446, 4.398], [-0.002, 3.556, 4.406], [-3.776, 0.888, 4.403], [-7.551, -0.004, 4.404], [-5.035, 3.563, 4.399], [-5.034, 0.0, 4.407], [-6.293, 0.888, 4.404], [-1.257, 0.886, 4.405], [-1.257, 4.45, 4.403], [-5.036, 2.654, 5.66], [-2.522, 6.215, 5.659], [-3.774, 1.799, 5.664], [0.005, 6.208, 5.661], [-7.552, 2.649, 5.665], [-1.258, 5.36, 5.665], [-5.034, 6.208, 5.667], [-6.293, 5.349, 5.659], [-2.517, 2.658, 5.662], [-6.294, 1.791, 5.662], [-3.775, 5.354, 5.664], [-1.258, 1.794, 5.666], [-2.52, 0.038, 6.836], [-3.782, 0.854, 6.838], [-5.027, 3.594, 6.842], [0.003, 3.593, 6.844], [-6.295, 0.85, 6.836], [-7.555, 0.031, 6.838], [-5.037, 0.029, 6.852], [-1.258, 0.858, 6.851], [-1.253, 4.421, 6.849], [-6.289, 4.417, 6.845], [-3.77, 4.416, 6.847], [-2.512, 3.595, 6.846], [-2.52, 6.649, 8.114], [-6.293, 1.371, 8.108], [-2.512, 3.072, 8.12], [-6.296, 4.936, 8.122], [-5.036, 6.646, 8.147], [-3.779, 1.365, 8.131], [-5.02, 3.087, 8.134], [-3.753, 4.936, 8.139], [-1.249, 4.928, 8.142], [-1.269, 1.36, 8.147], [0.002, 3.075, 8.146], [-7.571, 6.645, 8.143], [-4.084, 0.431, 10.248], [-4.083, 3.991, 10.247], [-0.305, 0.46, 10.248], [-0.305, 4.02, 10.248], [-2.194, 2.225, 11.006], [-2.194, 5.786, 11.006], [-5.97, 5.787, 11.008], [-5.97, 2.227, 11.008], [-2.196, 0.442, 12.79], [-2.196, 4.002, 12.79], [-5.972, 0.442, 12.792], [-5.972, 4.003, 12.792], [-4.083, 5.782, 13.338], [-4.083, 2.221, 13.338], [-0.307, 5.782, 13.339], [-0.307, 2.221, 13.339], [-5.975, 0.442, 15.566], [-2.198, 0.442, 15.565], [-5.975, 4.002, 15.566], [-2.198, 4.002, 15.565], [-4.087, 5.783, 16.128], [-0.31, 5.784, 16.128], [-4.087, 2.223, 16.128], [-0.31, 2.223, 16.128], [-4.088, 0.442, 17.931], [-0.312, 0.443, 17.93], [-4.088, 4.003, 17.931], [-0.312, 4.003, 17.931], [-2.2, 5.782, 18.496], [-5.976, 5.782, 18.494], [-2.2, 2.221, 18.496], [-5.976, 2.221, 18.494]]}, "structure_relaxed_in_r2scan": {"lattice_angstrom": [[0.0, 7.121, 0.0], [-7.553, 0.0, 0.0], [0.263, 1.626, 36.079]], "species": ["Sc", "Sc", "Sc", "Sc", "Ge", "Ge", "Ge", "Ge", "Ge", "Ge", "Ge", "Ge", "Sc", "Sc", "Sc", "Sc", "F", "F", "F", "F", "F", "F", "F", "F", "F", "F", "F", "F", "C", "C", "C", "C", "C", "C", "C", "C", "C", "C", "C", "C", "C", "C", "C", "C", "C", "C", "C", "C", "C", "C", "C", "C", "C", "C", "C", "C", "C", "C", "C", "C", "C", "C", "C", "C", "C", "C", "C", "C", "C", "C", "C", "C", "C", "C", "C", "C", "C", "C", "C", "C", "C", "C", "C", "C", "C", "C", "C", "C", "C", "C", "C", "C", "C", "C", "C", "C", "C", "C", "C", "C", "C", "C", "C", "C", "C", "C", "C", "C", "C", "C", "C", "C", "C", "C", "C", "C", "C", "C", "C", "C", "C", "C", "C", "C", "C", "C", "C", "C", "C", "C", "C", "C", "C", "C", "C", "C", "C", "C", "C", "C", "C", "C", "C", "C", "C", "C", "C", "C", "C", "C", "C", "C", "C", "C", "C", "C", "C", "C", "C", "C", "C", "C", "C", "C", "C", "C", "C", "C", "C", "C", "C", "C", "C", "C", "C", "C", "C", "C", "C", "C", "C", "C", "C", "C", "F", "F", "F", "F", "F", "F", "F", "F", "F", "F", "F", "F", "Sc", "Sc", "Sc", "Sc", "Ge", "Ge", "Ge", "Ge", "Ge", "Ge", "Ge", "Ge", "Sc", "Sc", "Sc", "Sc", "Sc", "Sc", "Sc", "Sc", "Ge", "Ge", "Ge", "Ge", "Ge", "Ge", "Ge", "Ge", "Sc", "Sc", "Sc", "Sc"], "cartesian_positions_angstrom": [[-0.578, 5.896, -14.989], [-0.578, 2.334, -14.99], [-4.356, 5.896, -14.989], [-4.356, 2.334, -14.99], [-6.243, 0.554, -14.424], [-6.243, 4.115, -14.425], [-2.467, 0.554, -14.429], [-2.467, 4.115, -14.431], [-6.242, 5.897, -12.596], [-6.243, 2.335, -12.598], [-2.468, 5.897, -12.602], [-2.467, 2.336, -12.604], [-4.352, 0.556, -12.11], [-4.353, 4.114, -12.12], [-0.582, 0.554, -12.12], [-0.581, 4.115, -12.127], [-1.256, 1.259, -9.481], [-3.772, 1.258, -9.49], [-7.552, 6.543, -9.324], [-3.774, 4.82, -9.48], [-1.26, 4.822, -9.476], [-7.553, 2.979, -9.324], [-5.041, 6.54, -9.322], [-5.039, 2.982, -9.323], [-2.522, 2.965, -9.306], [-6.295, 1.272, -9.448], [-2.518, 6.53, -9.309], [-6.29, 4.83, -9.444], [-7.554, 3.58, -8.112], [-1.259, 0.853, -8.147], [-7.554, 0.022, -8.113], [-3.777, 4.412, -8.148], [-5.035, 3.582, -8.111], [-2.518, 3.583, -8.11], [-5.034, 0.023, -8.113], [-6.295, 4.41, -8.141], [-2.518, 0.025, -8.113], [-6.294, 0.851, -8.143], [-1.26, 4.412, -8.148], [-3.777, 0.854, -8.149], [-0.001, 2.66, -6.922], [-1.26, 5.359, -6.948], [-5.035, 6.222, -6.924], [-5.035, 2.661, -6.922], [-6.294, 5.356, -6.944], [-3.776, 1.798, -6.949], [-3.776, 5.359, -6.949], [-1.26, 1.797, -6.948], [-2.518, 6.225, -6.923], [-2.518, 2.663, -6.921], [-7.554, 6.222, -6.924], [-6.294, 1.795, -6.943], [-5.035, -0.0, -5.663], [-2.518, 3.559, -5.661], [-3.776, 0.888, -5.671], [-5.035, 3.56, -5.662], [0.0, -0.0, -5.663], [-1.26, 0.888, -5.67], [-1.26, 4.449, -5.671], [-2.518, -0.001, -5.662], [-6.294, 0.889, -5.669], [-6.295, 4.449, -5.67], [-7.554, 3.56, -5.663], [-3.776, 4.449, -5.672], [-5.036, 6.231, -4.406], [-6.294, 5.34, -4.411], [-2.518, 2.67, -4.406], [-1.26, 1.78, -4.41], [-5.036, 2.67, -4.406], [-3.777, 1.78, -4.41], [-3.777, 5.34, -4.411], [0.0, 6.231, -4.406], [-2.518, 6.232, -4.407], [-1.259, 5.341, -4.411], [-7.554, 2.67, -4.406], [-6.294, 1.78, -4.411], [0.0, 0.0, -3.147], [-1.259, 4.451, -3.147], [0.0, 3.561, -3.147], [-1.259, 0.89, -3.147], [-5.036, 0.0, -3.147], [-6.294, 4.451, -3.147], [-5.036, 3.561, -3.147], [-6.294, 0.89, -3.147], [-2.518, 0.0, -3.147], [-3.777, 4.451, -3.147], [-2.518, 3.561, -3.147], [-3.777, 0.89, -3.147], [-6.294, 1.78, -1.888], [0.0, 6.231, -1.888], [-6.294, 5.341, -1.888], [0.0, 2.67, -1.888], [-3.777, 1.78, -1.888], [-5.036, 6.231, -1.888], [-3.777, 5.341, -1.888], [-5.036, 2.67, -1.888], [-1.259, 1.78, -1.888], [-2.518, 6.231, -1.888], [-1.259, 5.341, -1.888], [-2.518, 2.67, -1.888], [-5.036, 3.561, -0.629], [-6.294, 0.89, -0.629], [-5.036, 0.0, -0.629], [-6.294, 4.451, -0.629], [-2.518, 3.561, -0.629], [-3.777, 0.89, -0.629], [-2.518, 0.0, -0.629], [-3.777, 4.451, -0.629], [0.0, 3.561, -0.629], [-1.259, 0.89, -0.629], [0.0, 0.0, -0.629], [-1.259, 4.451, -0.629], [-3.777, 5.341, 0.629], [-5.036, 2.67, 0.629], [-3.777, 1.78, 0.629], [-5.036, 6.231, 0.629], [-1.259, 5.341, 0.629], [-2.518, 2.67, 0.629], [-1.259, 1.78, 0.629], [-2.518, 6.231, 0.629], [-6.294, 5.341, 0.629], [-7.553, 2.67, 0.629], [-6.294, 1.78, 0.629], [-7.553, 6.231, 0.629], [-2.518, 0.0, 1.888], [-3.777, 4.451, 1.888], [-2.518, 3.561, 1.888], [-3.777, 0.89, 1.888], [0.0, 0.0, 1.888], [-1.259, 4.451, 1.888], [0.0, 3.561, 1.888], [-1.259, 0.89, 1.888], [-5.036, 0.0, 1.888], [-6.294, 4.451, 1.888], [-5.036, 3.561, 1.888], [-6.294, 0.89, 1.888], [-1.259, 1.78, 3.147], [-2.518, 6.231, 3.147], [-1.259, 5.341, 3.147], [-2.518, 2.67, 3.147], [-6.294, 1.78, 3.147], [-7.553, 6.231, 3.147], [-6.294, 5.341, 3.147], [-7.553, 2.67, 3.147], [-3.777, 1.78, 3.147], [-5.036, 6.231, 3.147], [-3.777, 5.341, 3.147], [-5.036, 2.67, 3.147], [-2.518, 0.002, 4.407], [-3.777, 4.451, 4.404], [-2.518, 3.562, 4.406], [-6.295, 4.451, 4.402], [0.0, 3.561, 4.408], [-3.777, 0.891, 4.403], [-7.553, 0.001, 4.408], [-5.036, 3.562, 4.407], [-5.036, 0.001, 4.407], [-6.295, 0.89, 4.402], [-1.258, 0.891, 4.402], [-1.259, 4.452, 4.403], [-5.036, 2.655, 5.68], [-2.518, 6.219, 5.677], [-3.777, 1.793, 5.666], [-0.001, 6.216, 5.683], [-7.553, 2.654, 5.684], [-1.259, 5.352, 5.665], [-5.036, 6.216, 5.678], [-6.295, 5.35, 5.663], [-2.518, 2.657, 5.676], [-6.295, 1.788, 5.664], [-3.777, 5.353, 5.666], [-1.258, 1.792, 5.665], [-2.517, 0.036, 6.873], [-3.777, 0.866, 6.855], [-5.036, 3.595, 6.876], [-0.001, 3.596, 6.878], [-6.295, 0.863, 6.855], [-7.554, 0.034, 6.878], [-5.035, 0.034, 6.874], [-1.258, 0.866, 6.853], [-1.258, 4.428, 6.854], [-6.295, 4.425, 6.853], [-3.778, 4.427, 6.855], [-2.518, 3.598, 6.872], [-2.51, 6.7, 8.16], [-6.298, 1.436, 8.076], [-2.518, 3.14, 8.157], [-6.294, 5.002, 8.073], [-5.033, 6.704, 8.173], [-3.78, 1.424, 8.095], [-5.032, 3.145, 8.175], [-3.78, 4.984, 8.096], [-1.263, 4.999, 8.083], [-1.262, 1.432, 8.085], [0.003, 3.153, 8.193], [-7.548, 6.716, 8.193], [-4.094, 0.396, 10.86], [-4.094, 3.957, 10.857], [-0.315, 0.392, 10.856], [-0.316, 3.953, 10.858], [-2.205, 2.174, 11.333], [-2.205, 5.735, 11.334], [-5.981, 5.734, 11.336], [-5.981, 2.174, 11.336], [-2.205, 0.395, 13.162], [-2.205, 3.955, 13.162], [-5.982, 0.395, 13.164], [-5.982, 3.956, 13.164], [-4.093, 5.736, 13.723], [-4.093, 2.176, 13.723], [-0.317, 5.736, 13.723], [-0.317, 2.176, 13.723], [-5.982, 0.398, 15.904], [-2.205, 0.398, 15.902], [-5.982, 3.958, 15.903], [-2.205, 3.958, 15.902], [-4.093, 5.739, 16.526], [-0.317, 5.739, 16.526], [-4.093, 2.179, 16.526], [-0.316, 2.179, 16.526], [-4.093, 0.399, 18.286], [-0.316, 0.399, 18.286], [-4.093, 3.959, 18.286], [-0.316, 3.959, 18.286], [-2.205, 5.74, 18.909], [-5.982, 5.74, 18.911], [-2.205, 2.18, 18.909], [-5.982, 2.18, 18.912]]}}, {"contact_face": "(111)", "contact_strains_percent": [0.2, -6.7], "area_angstrom2": 53.8, "formula": "C180F24Ge20Sc20", "electron_barrier_eV": 0.71, "hole_barrier_eV": 4.58, "interface_energy_J_per_m2": -3.68, "k_mesh": [4, 4, 1], "largest_force_eV_per_angstrom": 0.215, "relaxation_settled": true, "thickest_mixed_layer_angstrom": 0.0, "contact_atoms": 40, "contact_atoms_over_3.6_angstrom_from_the_semiconductors": 40, "structure_from_the_learned_potential": {"lattice_angstrom": [[-5.035, 3.561, 0.0], [-5.035, -7.121, 0.0], [2.735, 2.958, 36.799]], "species": ["Sc", "Sc", "Ge", "Ge", "Sc", "Sc", "Ge", "Ge", "Ge", "Ge", "Sc", "Sc", "F", "F", "F", "F", "F", "F", "F", "F", "F", "F", "F", "F", "C", "C", "C", "C", "C", "C", "C", "C", "C", "C", "C", "C", "C", "C", "C", "C", "C", "C", "C", "C", "C", "C", "C", "C", "C", "C", "C", "C", "C", "C", "C", "C", "C", "C", "C", "C", "C", "C", "C", "C", "C", "C", "C", "C", "C", "C", "C", "C", "C", "C", "C", "C", "C", "C", "C", "C", "C", "C", "C", "C", "C", "C", "C", "C", "C", "C", "C", "C", "C", "C", "C", "C", "C", "C", "C", "C", "C", "C", "C", "C", "C", "C", "C", "C", "C", "C", "C", "C", "C", "C", "C", "C", "C", "C", "C", "C", "C", "C", "C", "C", "C", "C", "C", "C", "C", "C", "C", "C", "C", "C", "C", "C", "C", "C", "C", "C", "C", "C", "C", "C", "C", "C", "C", "C", "C", "C", "C", "C", "C", "C", "C", "C", "C", "C", "C", "C", "C", "C", "C", "C", "C", "C", "C", "C", "C", "C", "C", "C", "C", "C", "C", "C", "C", "C", "C", "C", "C", "C", "C", "C", "C", "C", "C", "C", "C", "C", "C", "C", "C", "C", "C", "C", "C", "C", "C", "C", "C", "C", "C", "C", "F", "F", "F", "F", "F", "F", "F", "F", "F", "F", "F", "F", "Sc", "Sc", "Ge", "Ge", "Ge", "Ge", "Sc", "Sc", "Ge", "Ge", "Sc", "Sc", "Sc", "Sc", "Ge", "Ge", "Ge", "Ge", "Sc", "Sc", "Sc", "Sc", "Ge", "Ge", "Ge", "Ge", "Sc", "Sc"], "cartesian_positions_angstrom": [[-5.551, 2.889, -16.089], [-5.561, -2.434, -16.094], [-5.98, 0.187, -15.847], [-5.997, -5.153, -15.838], [-2.75, -2.028, -13.998], [-7.809, -3.797, -13.998], [-2.256, 0.665, -13.901], [-7.346, -1.142, -13.814], [-5.341, -2.566, -13.373], [-5.332, 2.835, -13.349], [-4.926, 0.202, -13.032], [-4.993, -5.16, -12.622], [-6.297, -5.768, -10.735], [-5.036, -0.424, -10.67], [-8.798, -2.214, -10.708], [-5.02, -3.949, -10.653], [-7.523, -0.403, -10.648], [-7.584, -3.957, -10.651], [-3.809, 1.323, -10.659], [-3.748, -2.254, -10.636], [-2.497, -0.375, -10.613], [-6.275, 1.32, -10.643], [-6.299, -2.281, -10.62], [-5.045, 3.223, -10.554], [-7.553, -4.484, -9.394], [-6.292, -5.305, -9.412], [-7.542, -0.915, -9.386], [-3.772, -5.298, -9.391], [-5.028, -0.93, -9.376], [-3.762, -1.742, -9.373], [-5.035, -4.49, -9.379], [-6.292, -1.747, -9.376], [-3.78, 1.816, -9.37], [-2.508, -0.918, -9.363], [-1.253, -1.743, -9.365], [-5.035, 2.637, -9.338], [-7.551, -3.551, -8.197], [-8.808, -2.688, -8.198], [-5.033, 0.013, -8.191], [-1.256, 0.874, -8.203], [-5.033, -3.547, -8.196], [-2.517, -3.55, -8.183], [-6.29, -2.685, -8.189], [-3.776, -2.689, -8.187], [-6.292, 0.874, -8.185], [-3.773, 0.874, -8.184], [-2.516, 0.011, -8.183], [-5.031, -7.112, -8.172], [-7.551, -4.452, -6.932], [-6.289, -5.338, -6.936], [-3.772, -5.338, -6.934], [-5.035, -0.892, -6.926], [-7.55, -0.894, -6.926], [-6.294, -1.785, -6.922], [-5.03, -4.451, -6.931], [-3.777, -1.784, -6.924], [-6.291, 1.783, -6.922], [-3.778, 1.782, -6.924], [-2.516, -0.892, -6.925], [-5.032, 2.674, -6.916], [-7.55, -3.56, -5.664], [-2.517, -3.56, -5.671], [-8.808, -2.668, -5.671], [-5.036, 0.001, -5.666], [-6.289, -2.677, -5.668], [-5.034, -3.563, -5.665], [-3.778, 0.888, -5.663], [-1.257, 0.894, -5.668], [-2.514, 0.001, -5.666], [-6.291, 0.889, -5.666], [-3.778, -2.676, -5.66], [-10.072, -3.558, -5.663], [-7.553, -0.891, -4.406], [-5.038, -4.45, -4.405], [-6.294, 1.778, -4.404], [-5.033, 2.67, -4.402], [-5.031, -0.892, -4.41], [-6.291, -1.783, -4.408], [-3.773, 1.78, -4.4], [-8.816, -1.779, -4.407], [-6.295, -5.341, -4.408], [-7.553, -4.452, -4.403], [-2.516, -0.888, -4.402], [-3.774, -1.78, -4.403], [-7.553, -3.561, -3.147], [-3.777, 0.89, -3.147], [-5.036, -3.561, -3.147], [-1.259, 0.89, -3.147], [-5.036, -0.0, -3.147], [-6.294, -2.67, -3.147], [-7.553, -0.0, -3.147], [-8.812, -2.67, -3.147], [-2.518, -0.0, -3.147], [-3.777, -2.67, -3.147], [-5.036, 3.561, -3.147], [-6.294, 0.89, -3.147], [-6.294, -1.78, -1.888], [-7.553, -4.451, -1.888], [-3.777, -1.78, -1.888], [-5.036, -4.451, -1.888], [-3.777, 1.78, -1.888], [-5.036, -0.89, -1.888], [-1.259, -1.78, -1.888], [-7.553, -0.89, -1.888], [-6.294, -5.341, -1.888], [-2.518, -0.89, -1.888], [-8.812, -1.78, -1.888], [-5.036, 2.67, -1.888], [-5.036, -0.0, -0.629], [-6.294, -2.67, -0.629], [-2.518, -0.0, -0.629], [-3.777, -2.67, -0.629], [-7.553, -3.561, -0.629], [-3.777, 0.89, -0.629], [-5.036, 3.561, -0.629], [-6.294, 0.89, -0.629], [-5.036, -3.561, -0.629], [-1.259, 0.89, -0.629], [-7.553, -0.0, -0.629], [-8.812, -2.67, -0.629], [-3.777, 1.78, 0.629], [-5.036, -0.89, 0.629], [-6.294, -5.341, 0.629], [-2.518, -0.89, 0.629], [-6.294, -1.78, 0.629], [-7.553, -4.451, 0.629], [-8.812, -1.78, 0.629], [-5.036, 2.67, 0.629], [-3.777, -1.78, 0.629], [-5.036, -4.451, 0.629], [-6.294, 1.78, 0.629], [-7.553, -0.89, 0.629], [-7.553, -3.561, 1.888], [-3.777, 0.89, 1.888], [-5.036, -3.561, 1.888], [-1.259, 0.89, 1.888], [-5.036, -0.0, 1.888], [-6.294, -2.67, 1.888], [-7.553, -0.0, 1.888], [-8.812, -2.67, 1.888], [-2.518, -0.0, 1.888], [-3.777, -2.67, 1.888], [-5.036, 3.561, 1.888], [-6.294, 0.89, 1.888], [-6.294, -1.78, 3.147], [-7.553, -4.451, 3.147], [-3.777, -1.78, 3.147], [-5.036, -4.451, 3.147], [-3.777, 1.78, 3.147], [-5.036, -0.89, 3.147], [-6.294, 1.78, 3.147], [-7.553, -0.89, 3.147], [-6.294, -5.341, 3.147], [-2.518, -0.89, 3.147], [-8.812, -1.78, 3.147], [-5.036, 2.67, 3.147], [-5.034, -0.002, 4.404], [-1.259, 0.89, 4.407], [-6.291, 0.884, 4.407], [-7.55, -3.562, 4.399], [-2.519, 0.003, 4.401], [-2.52, -3.559, 4.405], [-5.035, -7.12, 4.399], [-5.035, -3.557, 4.396], [-8.807, -2.675, 4.406], [-3.778, 0.886, 4.402], [-6.296, -2.675, 4.403], [-3.776, -2.67, 4.404], [-7.552, -4.452, 5.648], [-5.036, 2.668, 5.654], [-2.516, -0.89, 5.653], [-6.298, 1.785, 5.658], [-5.038, -4.448, 5.66], [-6.295, -5.337, 5.666], [-7.549, -0.89, 5.663], [-3.777, 1.784, 5.663], [-5.032, -0.895, 5.654], [-3.774, -1.779, 5.661], [-6.292, -1.776, 5.665], [-8.808, -1.774, 5.668], [-7.548, -3.551, 6.902], [-2.52, 0.02, 6.909], [-10.073, -3.549, 6.914], [-5.034, -3.546, 6.919], [-5.036, 0.015, 6.906], [-2.515, -3.547, 6.924], [-6.291, 0.874, 6.915], [-1.258, 0.872, 6.934], [-3.779, 0.868, 6.928], [-3.774, -2.686, 6.929], [-6.291, -2.691, 6.934], [-8.81, -2.691, 6.946], [-7.556, -4.479, 8.08], [-2.512, -0.919, 8.079], [-5.029, 2.642, 8.09], [-5.027, -0.914, 8.092], [-7.551, -0.92, 8.117], [-1.251, -1.743, 8.105], [-5.037, -4.473, 8.11], [-6.298, -5.302, 8.128], [-3.774, 1.814, 8.123], [-3.773, -1.745, 8.12], [-6.287, -1.738, 8.137], [-3.779, -5.302, 8.161], [-7.57, -3.851, 9.278], [-5.04, 3.24, 9.312], [-5.043, -3.886, 9.336], [-5.002, -0.34, 9.324], [-2.507, -0.341, 9.334], [-7.546, -0.33, 9.379], [-6.287, 1.355, 9.388], [-3.766, -2.202, 9.412], [-6.305, -5.714, 9.463], [-3.773, 1.382, 9.458], [-6.278, -2.164, 9.478], [-8.827, -2.161, 9.507], [-7.569, -1.34, 11.402], [-2.508, 0.495, 11.47], [-2.167, -2.157, 12.095], [-7.195, -3.925, 12.131], [-5.208, -0.018, 12.539], [-5.202, -5.352, 12.587], [-4.729, 2.653, 12.731], [-4.725, -2.686, 12.744], [-1.479, 0.459, 14.571], [-6.51, -1.321, 14.567], [-1.914, -2.251, 14.825], [-6.95, -4.032, 14.841], [-4.061, 0.151, 15.34], [-4.056, -5.19, 15.357], [-4.516, 2.811, 15.511], [-4.511, -2.527, 15.512], [-5.905, 1.499, 17.362], [-5.9, -3.843, 17.365], [-1.293, 0.599, 17.416], [-6.331, -1.181, 17.41], [-3.441, -2.343, 18.121], [-8.473, -4.122, 18.127], [-3.866, 0.317, 18.167], [-3.864, -5.024, 18.174], [-5.258, -0.992, 20.017], [-5.259, -6.336, 20.027], [-5.715, 1.67, 20.184], [-5.71, -3.677, 20.181]]}, "structure_relaxed_in_r2scan": {"lattice_angstrom": [[-5.035, 3.561, 0.0], [-5.035, -7.121, 0.0], [2.622, 2.971, 38.657]], "species": ["Sc", "Sc", "Ge", "Ge", "Sc", "Sc", "Ge", "Ge", "Ge", "Ge", "Sc", "Sc", "F", "F", "F", "F", "F", "F", "F", "F", "F", "F", "F", "F", "C", "C", "C", "C", "C", "C", "C", "C", "C", "C", "C", "C", "C", "C", "C", "C", "C", "C", "C", "C", "C", "C", "C", "C", "C", "C", "C", "C", "C", "C", "C", "C", "C", "C", "C", "C", "C", "C", "C", "C", "C", "C", "C", "C", "C", "C", "C", "C", "C", "C", "C", "C", "C", "C", "C", "C", "C", "C", "C", "C", "C", "C", "C", "C", "C", "C", "C", "C", "C", "C", "C", "C", "C", "C", "C", "C", "C", "C", "C", "C", "C", "C", "C", "C", "C", "C", "C", "C", "C", "C", "C", "C", "C", "C", "C", "C", "C", "C", "C", "C", "C", "C", "C", "C", "C", "C", "C", "C", "C", "C", "C", "C", "C", "C", "C", "C", "C", "C", "C", "C", "C", "C", "C", "C", "C", "C", "C", "C", "C", "C", "C", "C", "C", "C", "C", "C", "C", "C", "C", "C", "C", "C", "C", "C", "C", "C", "C", "C", "C", "C", "C", "C", "C", "C", "C", "C", "C", "C", "C", "C", "C", "C", "C", "C", "C", "C", "C", "C", "C", "C", "C", "C", "C", "C", "C", "C", "C", "C", "C", "C", "F", "F", "F", "F", "F", "F", "F", "F", "F", "F", "F", "F", "Sc", "Sc", "Ge", "Ge", "Ge", "Ge", "Sc", "Sc", "Ge", "Ge", "Sc", "Sc", "Sc", "Sc", "Ge", "Ge", "Ge", "Ge", "Sc", "Sc", "Sc", "Sc", "Ge", "Ge", "Ge", "Ge", "Sc", "Sc"], "cartesian_positions_angstrom": [[-5.531, 2.844, -16.961], [-5.528, -2.5, -16.969], [-5.967, 0.143, -16.88], [-5.966, -5.195, -16.899], [-2.8, -2.038, -15.039], [-7.828, -3.824, -15.038], [-2.295, 0.634, -14.753], [-7.324, -1.14, -14.787], [-5.399, -2.462, -14.047], [-5.39, 2.883, -14.047], [-4.966, 0.267, -14.35], [-4.963, -5.067, -14.388], [-6.298, -5.822, -10.62], [-5.04, -0.425, -10.627], [-8.809, -2.269, -10.618], [-5.028, -3.98, -10.63], [-7.557, -0.421, -10.629], [-7.554, -3.978, -10.626], [-3.775, 1.295, -10.612], [-3.773, -2.275, -10.613], [-2.512, -0.427, -10.625], [-6.298, 1.302, -10.614], [-6.302, -2.267, -10.614], [-5.032, 3.148, -10.617], [-7.552, -4.477, -9.379], [-6.293, -5.313, -9.377], [-7.555, -0.916, -9.38], [-3.776, -5.316, -9.377], [-5.036, -0.922, -9.378], [-3.776, -1.757, -9.375], [-5.034, -4.478, -9.381], [-6.298, -1.754, -9.376], [-3.776, 1.809, -9.372], [-2.518, -0.921, -9.376], [-1.258, -1.752, -9.372], [-5.035, 2.644, -9.373], [-7.553, -3.546, -8.179], [-8.812, -2.683, -8.177], [-5.035, 0.012, -8.18], [-1.26, 0.878, -8.179], [-5.036, -3.548, -8.18], [-2.518, -3.547, -8.18], [-6.294, -2.681, -8.178], [-3.777, -2.684, -8.176], [-6.294, 0.878, -8.177], [-3.776, 0.877, -8.177], [-2.517, 0.012, -8.179], [-5.036, -7.107, -8.177], [-7.553, -4.451, -6.921], [-6.294, -5.34, -6.922], [-3.777, -5.341, -6.92], [-5.035, -0.891, -6.922], [-7.554, -0.891, -6.922], [-6.294, -1.78, -6.92], [-5.035, -4.451, -6.922], [-3.776, -1.78, -6.92], [-6.294, 1.78, -6.92], [-3.777, 1.781, -6.921], [-2.517, -0.891, -6.921], [-5.036, 2.67, -6.92], [-7.553, -3.56, -5.663], [-2.518, -3.561, -5.664], [-8.812, -2.671, -5.663], [-5.035, -0.0, -5.663], [-6.294, -2.67, -5.663], [-5.036, -3.561, -5.663], [-3.776, 0.89, -5.664], [-1.259, 0.89, -5.664], [-2.518, -0.0, -5.664], [-6.295, 0.89, -5.662], [-3.777, -2.671, -5.663], [-10.071, -3.561, -5.663], [-7.553, -0.89, -4.405], [-5.036, -4.451, -4.405], [-6.294, 1.78, -4.405], [-5.036, 2.67, -4.404], [-5.035, -0.89, -4.405], [-6.294, -1.781, -4.405], [-3.777, 1.78, -4.405], [-8.812, -1.78, -4.405], [-6.294, -5.341, -4.405], [-7.553, -4.451, -4.405], [-2.518, -0.89, -4.405], [-3.776, -1.781, -4.405], [-7.553, -3.561, -3.147], [-3.777, 0.89, -3.147], [-5.036, -3.561, -3.147], [-1.259, 0.89, -3.147], [-5.036, 0.0, -3.147], [-6.294, -2.67, -3.147], [-7.553, 0.0, -3.147], [-8.812, -2.67, -3.147], [-2.518, 0.0, -3.147], [-3.777, -2.67, -3.147], [-5.036, 3.561, -3.147], [-6.294, 0.89, -3.147], [-6.294, -1.78, -1.888], [-7.553, -4.451, -1.888], [-3.777, -1.78, -1.888], [-5.036, -4.451, -1.888], [-3.777, 1.78, -1.888], [-5.036, -0.89, -1.888], [-1.259, -1.78, -1.888], [-7.553, -0.89, -1.888], [-6.294, -5.341, -1.888], [-2.518, -0.89, -1.888], [-8.812, -1.78, -1.888], [-5.036, 2.67, -1.888], [-5.036, 0.0, -0.629], [-6.294, -2.67, -0.629], [-2.518, 0.0, -0.629], [-3.777, -2.67, -0.629], [-7.553, -3.561, -0.629], [-3.777, 0.89, -0.629], [-5.036, 3.561, -0.629], [-6.294, 0.89, -0.629], [-5.036, -3.561, -0.629], [-1.259, 0.89, -0.629], [-7.553, 0.0, -0.629], [-8.812, -2.67, -0.629], [-3.777, 1.78, 0.629], [-5.036, -0.89, 0.629], [-6.294, -5.341, 0.629], [-2.518, -0.89, 0.629], [-6.294, -1.78, 0.629], [-7.553, -4.451, 0.629], [-8.812, -1.78, 0.629], [-5.036, 2.67, 0.629], [-3.777, -1.78, 0.629], [-5.036, -4.451, 0.629], [-6.294, 1.78, 0.629], [-7.553, -0.89, 0.629], [-7.553, -3.561, 1.888], [-3.777, 0.89, 1.888], [-5.036, -3.561, 1.888], [-1.259, 0.89, 1.888], [-5.036, 0.0, 1.888], [-6.294, -2.67, 1.888], [-7.553, 0.0, 1.888], [-8.812, -2.67, 1.888], [-2.518, 0.0, 1.888], [-3.777, -2.67, 1.888], [-5.036, 3.561, 1.888], [-6.294, 0.89, 1.888], [-6.294, -1.78, 3.147], [-7.553, -4.451, 3.147], [-3.777, -1.78, 3.147], [-5.036, -4.451, 3.147], [-3.777, 1.78, 3.147], [-5.036, -0.89, 3.147], [-6.294, 1.78, 3.147], [-7.553, -0.89, 3.147], [-6.294, -5.341, 3.147], [-2.518, -0.89, 3.147], [-8.812, -1.78, 3.147], [-5.036, 2.67, 3.147], [-5.035, -0.0, 4.405], [-1.258, 0.891, 4.405], [-6.294, 0.891, 4.405], [-7.553, -3.56, 4.404], [-2.518, 0.0, 4.404], [-2.518, -3.56, 4.405], [-5.035, -7.121, 4.405], [-5.035, -3.56, 4.405], [-8.812, -2.67, 4.406], [-3.777, 0.891, 4.405], [-6.294, -2.67, 4.405], [-3.777, -2.669, 4.405], [-7.553, -4.45, 5.661], [-5.035, 2.67, 5.662], [-2.517, -0.89, 5.662], [-6.294, 1.781, 5.661], [-5.036, -4.45, 5.663], [-6.294, -5.34, 5.662], [-7.554, -0.89, 5.664], [-3.776, 1.781, 5.662], [-5.035, -0.89, 5.663], [-3.776, -1.778, 5.662], [-6.294, -1.779, 5.663], [-8.812, -1.779, 5.664], [-7.553, -3.547, 6.916], [-2.517, 0.014, 6.92], [-10.071, -3.547, 6.919], [-5.036, -3.546, 6.919], [-5.035, 0.013, 6.921], [-2.518, -3.546, 6.921], [-6.294, 0.878, 6.918], [-1.258, 0.879, 6.919], [-3.776, 0.877, 6.919], [-3.777, -2.681, 6.919], [-6.295, -2.682, 6.92], [-8.812, -2.682, 6.92], [-7.552, -4.477, 8.11], [-2.518, -0.919, 8.115], [-5.035, 2.642, 8.116], [-5.036, -0.917, 8.12], [-7.554, -0.916, 8.121], [-1.258, -1.753, 8.113], [-5.035, -4.476, 8.117], [-6.294, -5.312, 8.115], [-3.775, 1.808, 8.114], [-3.778, -1.753, 8.116], [-6.295, -1.752, 8.121], [-3.777, -5.312, 8.12], [-7.55, -3.968, 9.351], [-5.037, 3.145, 9.361], [-5.034, -3.975, 9.363], [-5.038, -0.418, 9.367], [-2.523, -0.419, 9.364], [-7.551, -0.416, 9.37], [-6.29, 1.29, 9.351], [-3.783, -2.264, 9.357], [-6.293, -5.818, 9.36], [-3.771, 1.3, 9.357], [-6.293, -2.256, 9.367], [-8.818, -2.26, 9.365], [-7.516, -1.464, 12.948], [-2.48, 0.316, 12.928], [-2.056, -2.297, 12.66], [-7.088, -4.072, 12.661], [-5.148, -0.054, 13.35], [-5.154, -5.398, 13.368], [-4.651, 2.618, 13.635], [-4.656, -2.72, 13.637], [-1.486, 0.439, 15.465], [-6.524, -1.344, 15.478], [-1.922, -2.264, 15.559], [-6.958, -4.042, 15.564], [-4.084, 0.155, 16.202], [-4.086, -5.186, 16.209], [-4.492, 2.81, 16.384], [-4.49, -2.53, 16.385], [-5.942, 1.466, 18.168], [-5.941, -3.876, 18.176], [-1.332, 0.574, 18.25], [-6.368, -1.209, 18.256], [-3.498, -2.361, 18.987], [-8.534, -4.144, 18.993], [-3.923, 0.305, 19.069], [-3.923, -5.038, 19.078], [-5.38, -1.04, 20.863], [-5.376, -6.379, 20.862], [-5.78, 1.617, 21.029], [-5.781, -3.722, 21.04]]}}, {"contact_face": "(111)", "contact_strains_percent": [0.2, -6.7], "area_angstrom2": 53.8, "formula": "C168F24Ge20Sc20", "electron_barrier_eV": 0.68, "hole_barrier_eV": 4.62, "interface_energy_J_per_m2": -3.68, "k_mesh": [4, 4, 1], "largest_force_eV_per_angstrom": 0.091, "relaxation_settled": true, "thickest_mixed_layer_angstrom": 0.0, "contact_atoms": 40, "contact_atoms_over_3.6_angstrom_from_the_semiconductors": 40, "structure_from_the_learned_potential": {"lattice_angstrom": [[5.035, 3.561, 0.0], [-5.035, 7.121, 0.0], [-0.01, 5.296, 35.523]], "species": ["Sc", "Sc", "Ge", "Ge", "Sc", "Sc", "Ge", "Ge", "Ge", "Ge", "Sc", "Sc", "F", "F", "F", "F", "F", "F", "F", "F", "F", "F", "F", "F", "C", "C", "C", "C", "C", "C", "C", "C", "C", "C", "C", "C", "C", "C", "C", "C", "C", "C", "C", "C", "C", "C", "C", "C", "C", "C", "C", "C", "C", "C", "C", "C", "C", "C", "C", "C", "C", "C", "C", "C", "C", "C", "C", "C", "C", "C", "C", "C", "C", "C", "C", "C", "C", "C", "C", "C", "C", "C", "C", "C", "C", "C", "C", "C", "C", "C", "C", "C", "C", "C", "C", "C", "C", "C", "C", "C", "C", "C", "C", "C", "C", "C", "C", "C", "C", "C", "C", "C", "C", "C", "C", "C", "C", "C", "C", "C", "C", "C", "C", "C", "C", "C", "C", "C", "C", "C", "C", "C", "C", "C", "C", "C", "C", "C", "C", "C", "C", "C", "C", "C", "C", "C", "C", "C", "C", "C", "C", "C", "C", "C", "C", "C", "C", "C", "C", "C", "C", "C", "C", "C", "C", "C", "C", "C", "C", "C", "C", "C", "C", "C", "C", "C", "C", "C", "C", "C", "C", "C", "C", "C", "C", "C", "C", "C", "C", "C", "C", "C", "F", "F", "F", "F", "F", "F", "F", "F", "F", "F", "F", "F", "Sc", "Sc", "Ge", "Ge", "Ge", "Ge", "Sc", "Sc", "Ge", "Ge", "Sc", "Sc", "Sc", "Sc", "Ge", "Ge", "Ge", "Ge", "Sc", "Sc", "Sc", "Sc", "Ge", "Ge", "Ge", "Ge", "Sc", "Sc"], "cartesian_positions_angstrom": [[3.969, 3.987, -16.085], [-1.045, 5.769, -16.075], [1.567, 5.287, -15.849], [-3.465, 7.087, -15.827], [-1.599, 2.984, -13.983], [-1.592, 8.326, -13.982], [0.772, 1.608, -13.86], [0.757, 7.024, -13.812], [3.837, 3.79, -13.361], [-1.241, 5.595, -13.354], [1.234, 4.303, -13.033], [-3.825, 6.091, -12.62], [1.234, 4.898, -10.695], [1.279, 8.411, -10.674], [-1.256, 8.421, -10.658], [0.009, 10.257, -10.682], [2.505, 6.7, -10.665], [-2.517, 6.708, -10.652], [3.797, 4.837, -10.621], [-0.007, 3.13, -10.66], [1.253, 1.279, -10.624], [2.502, 3.145, -10.636], [-1.254, 4.834, -10.598], [-0.025, 6.721, -10.621], [-1.266, 8.932, -9.388], [2.523, 6.203, -9.391], [1.258, 5.374, -9.383], [-3.781, 5.369, -9.377], [-0.004, 9.759, -9.381], [-1.256, 1.808, -9.369], [-0.001, 2.64, -9.372], [1.255, 1.804, -9.361], [2.507, 2.636, -9.37], [-2.52, 6.195, -9.363], [-0.005, 6.2, -9.367], [-1.259, 5.366, -9.351], [1.26, 4.435, -8.189], [1.258, 7.993, -8.184], [-0.0, 0.014, -8.179], [-1.26, 7.994, -8.183], [-2.52, 3.572, -8.185], [-3.779, 7.996, -8.177], [3.775, 4.438, -8.178], [-2.524, 7.141, -8.183], [2.516, 3.576, -8.187], [0.003, 3.58, -8.18], [-1.263, 4.436, -8.166], [0.0, 7.128, -8.178], [-3.776, 5.338, -6.919], [-0.002, 9.781, -6.92], [1.263, 5.341, -6.924], [-1.259, 8.901, -6.923], [2.517, 6.229, -6.924], [-1.26, 1.783, -6.92], [0.0, 2.668, -6.922], [0.002, 6.226, -6.917], [-2.52, 6.228, -6.918], [2.521, 2.668, -6.924], [-1.261, 5.342, -6.914], [1.259, 1.78, -6.921], [1.258, 4.448, -5.666], [-2.52, 3.56, -5.664], [3.777, 4.451, -5.668], [2.518, 3.565, -5.665], [1.26, 8.006, -5.66], [-5.041, 7.123, -5.668], [-2.522, 7.125, -5.66], [-1.261, 8.009, -5.666], [0.001, 3.565, -5.663], [-3.782, 8.007, -5.664], [-1.262, 4.447, -5.661], [-0.002, 7.124, -5.662], [1.265, 5.343, -4.409], [-1.253, 8.905, -4.405], [2.521, 6.23, -4.402], [-3.775, 5.342, -4.407], [2.519, 2.669, -4.406], [0.0, 2.668, -4.406], [-1.258, 1.778, -4.405], [-2.517, 6.226, -4.404], [0.004, 9.794, -4.406], [1.261, 1.78, -4.406], [0.003, 6.23, -4.404], [-1.257, 5.341, -4.401], [-2.518, 7.121, -3.147], [1.259, 8.011, -3.147], [2.518, 3.561, -3.147], [-3.777, 8.011, -3.147], [0.0, 3.561, -3.147], [3.777, 4.451, -3.147], [0.0, 7.121, -3.147], [-1.259, 4.451, -3.147], [0.0, 0.0, -3.147], [-1.259, 8.011, -3.147], [-2.518, 3.561, -3.147], [1.259, 4.451, -3.147], [-1.259, 8.902, -1.888], [-2.518, 6.231, -1.888], [3.777, 5.341, -1.888], [2.518, 2.67, -1.888], [1.259, 5.341, -1.888], [0.0, 2.67, -1.888], [-3.777, 5.341, -1.888], [0.0, 6.231, -1.888], [1.259, 1.78, -1.888], [0.0, 9.792, -1.888], [-1.259, 5.341, -1.888], [2.518, 6.231, -1.888], [0.0, 0.0, -0.629], [-1.259, 8.011, -0.629], [0.0, 3.561, -0.629], [3.777, 4.451, -0.629], [-2.518, 3.561, -0.629], [1.259, 4.451, -0.629], [-2.518, 7.121, -0.629], [1.259, 8.011, -0.629], [2.518, 3.561, -0.629], [1.259, 0.89, -0.629], [0.0, 7.121, -0.629], [-1.259, 4.451, -0.629], [1.259, 1.78, 0.629], [0.0, 9.792, 0.629], [1.259, 5.341, 0.629], [0.0, 2.67, 0.629], [-1.259, 5.341, 0.629], [2.518, 6.231, 0.629], [-1.259, 8.902, 0.629], [-2.518, 6.231, 0.629], [-1.259, 1.78, 0.629], [2.518, 2.67, 0.629], [-3.777, 5.341, 0.629], [0.0, 6.231, 0.629], [2.518, 3.561, 1.888], [1.259, 0.89, 1.888], [-2.518, 3.561, 1.888], [1.259, 4.451, 1.888], [0.0, 7.121, 1.888], [-1.259, 4.451, 1.888], [0.0, 0.0, 1.888], [-1.259, 8.011, 1.888], [0.0, 3.561, 1.888], [3.777, 4.451, 1.888], [-2.518, 7.121, 1.888], [1.259, 8.011, 1.888], [-1.259, 1.78, 3.147], [2.518, 2.67, 3.147], [-1.259, 5.341, 3.147], [2.518, 6.231, 3.147], [-3.777, 5.341, 3.147], [0.0, 6.231, 3.147], [1.259, 1.78, 3.147], [0.0, 9.792, 3.147], [1.259, 5.341, 3.147], [0.0, 2.67, 3.147], [-1.259, 8.902, 3.147], [-2.518, 6.231, 3.147], [1.257, 8.008, 4.399], [-0.004, 7.126, 4.406], [-2.518, 7.121, 4.397], [-0.005, 3.56, 4.399], [2.52, 3.561, 4.401], [-1.263, 8.013, 4.404], [1.258, 4.446, 4.396], [-3.776, 8.009, 4.404], [3.776, 4.452, 4.409], [-1.261, 4.448, 4.409], [-0.004, -0.002, 4.409], [-2.518, 3.561, 4.407], [-1.258, 8.92, 5.668], [1.258, 5.358, 5.655], [-0.01, 2.655, 5.66], [-3.778, 5.353, 5.66], [-2.52, 6.214, 5.655], [-1.266, 1.797, 5.669], [0.004, 9.776, 5.676], [2.518, 2.656, 5.661], [-0.009, 6.213, 5.664], [2.519, 6.22, 5.667], [1.254, 1.8, 5.668], [-1.263, 5.354, 5.669], [1.253, 4.419, 6.835], [-1.257, 7.978, 6.851], [-0.001, 3.591, 6.845], [-2.514, 7.149, 6.847], [3.777, 4.416, 6.856], [-1.262, 4.418, 6.864], [1.257, 7.97, 6.841], [2.511, 3.594, 6.85], [-0.002, 7.151, 6.857], [0.004, 0.038, 6.864], [-2.523, 3.588, 6.87], [-3.77, 7.984, 6.866], [1.263, 4.949, 8.076], [0.018, 3.053, 8.096], [-2.492, 6.634, 8.113], [1.239, 8.504, 8.087], [-1.25, 8.501, 8.1], [2.5, 3.092, 8.148], [2.505, 6.666, 8.153], [-0.003, 6.664, 8.146], [3.767, 4.93, 8.161], [1.279, 1.367, 8.136], [-0.006, 10.216, 8.161], [-1.237, 4.913, 8.176], [3.831, 3.691, 10.101], [-1.224, 5.474, 10.512], [1.249, 4.178, 10.837], [-3.828, 5.985, 10.84], [-0.748, 2.753, 11.298], [-0.763, 8.169, 11.344], [1.603, 1.447, 11.461], [1.61, 6.788, 11.457], [3.472, 2.688, 13.31], [-1.562, 4.489, 13.331], [1.054, 4.008, 13.56], [-3.962, 5.79, 13.57], [-0.991, 1.668, 14.087], [-0.984, 7.012, 14.086], [-3.366, 8.333, 14.25], [1.67, 6.552, 14.235], [0.894, 2.961, 16.098], [0.893, 8.298, 16.1], [-1.492, 9.59, 16.157], [-1.49, 4.257, 16.142], [1.489, 5.481, 16.847], [-3.548, 7.253, 16.862], [-0.899, 1.431, 16.906], [-0.899, 6.776, 16.904], [-1.674, 3.18, 18.752], [-1.675, 8.524, 18.765], [0.989, 2.72, 18.922], [0.982, 8.057, 18.922]]}, "structure_relaxed_in_r2scan": {"lattice_angstrom": [[5.035, 3.561, 0.0], [-5.035, 7.121, 0.0], [0.061, 5.377, 37.207]], "species": ["Sc", "Sc", "Ge", "Ge", "Sc", "Sc", "Ge", "Ge", "Ge", "Ge", "Sc", "Sc", "F", "F", "F", "F", "F", "F", "F", "F", "F", "F", "F", "F", "C", "C", "C", "C", "C", "C", "C", "C", "C", "C", "C", "C", "C", "C", "C", "C", "C", "C", "C", "C", "C", "C", "C", "C", "C", "C", "C", "C", "C", "C", "C", "C", "C", "C", "C", "C", "C", "C", "C", "C", "C", "C", "C", "C", "C", "C", "C", "C", "C", "C", "C", "C", "C", "C", "C", "C", "C", "C", "C", "C", "C", "C", "C", "C", "C", "C", "C", "C", "C", "C", "C", "C", "C", "C", "C", "C", "C", "C", "C", "C", "C", "C", "C", "C", "C", "C", "C", "C", "C", "C", "C", "C", "C", "C", "C", "C", "C", "C", "C", "C", "C", "C", "C", "C", "C", "C", "C", "C", "C", "C", "C", "C", "C", "C", "C", "C", "C", "C", "C", "C", "C", "C", "C", "C", "C", "C", "C", "C", "C", "C", "C", "C", "C", "C", "C", "C", "C", "C", "C", "C", "C", "C", "C", "C", "C", "C", "C", "C", "C", "C", "C", "C", "C", "C", "C", "C", "C", "C", "C", "C", "C", "C", "C", "C", "C", "C", "C", "C", "F", "F", "F", "F", "F", "F", "F", "F", "F", "F", "F", "F", "Sc", "Sc", "Ge", "Ge", "Ge", "Ge", "Sc", "Sc", "Ge", "Ge", "Sc", "Sc", "Sc", "Sc", "Ge", "Ge", "Ge", "Ge", "Sc", "Sc", "Sc", "Sc", "Ge", "Ge", "Ge", "Ge", "Sc", "Sc"], "cartesian_positions_angstrom": [[3.95, 3.985, -16.904], [-1.084, 5.763, -16.903], [1.554, 5.292, -16.83], [-3.48, 7.076, -16.838], [-1.55, 3.04, -14.995], [-1.55, 8.375, -14.982], [0.804, 1.656, -14.751], [0.805, 6.995, -14.747], [3.966, 3.84, -13.977], [-1.073, 5.621, -13.975], [1.359, 4.301, -14.304], [-3.676, 6.076, -14.331], [1.258, 4.852, -10.623], [1.262, 8.411, -10.616], [-1.259, 8.418, -10.62], [0.004, 10.261, -10.628], [2.518, 6.699, -10.632], [-2.519, 6.699, -10.627], [3.776, 4.852, -10.613], [-0.003, 3.139, -10.632], [1.258, 1.294, -10.619], [2.518, 3.14, -10.629], [-1.261, 4.847, -10.61], [-0.003, 6.7, -10.628], [-1.259, 8.927, -9.379], [2.516, 6.203, -9.384], [1.258, 5.366, -9.38], [-3.777, 5.366, -9.378], [0.001, 9.763, -9.382], [-1.26, 1.807, -9.377], [-0.0, 2.643, -9.383], [1.258, 1.806, -9.379], [2.518, 2.643, -9.38], [-2.518, 6.201, -9.379], [-0.001, 6.202, -9.382], [-1.259, 5.366, -9.375], [1.259, 4.438, -8.181], [1.258, 7.999, -8.179], [-0.0, 0.012, -8.182], [-1.259, 7.998, -8.18], [-2.518, 3.573, -8.183], [-3.777, 7.999, -8.18], [3.776, 4.439, -8.179], [-2.518, 7.134, -8.181], [2.517, 3.574, -8.181], [-0.0, 3.574, -8.182], [-1.259, 4.439, -8.178], [-0.0, 7.133, -8.183], [-3.777, 5.341, -6.922], [-0.0, 9.791, -6.923], [1.259, 5.341, -6.923], [-1.259, 8.9, -6.923], [2.518, 6.231, -6.923], [-1.259, 1.78, -6.922], [-0.0, 2.671, -6.923], [0.0, 6.231, -6.924], [-2.518, 6.23, -6.922], [2.518, 2.669, -6.924], [-1.259, 5.342, -6.921], [1.258, 1.78, -6.923], [1.259, 4.452, -5.665], [-2.517, 3.56, -5.664], [3.776, 4.451, -5.664], [2.517, 3.56, -5.665], [1.259, 8.011, -5.664], [-5.036, 7.12, -5.665], [-2.518, 7.121, -5.664], [-1.258, 8.011, -5.664], [-0.0, 3.561, -5.665], [-3.778, 8.012, -5.664], [-1.259, 4.452, -5.663], [0.0, 7.12, -5.664], [1.259, 5.34, -4.405], [-1.259, 8.902, -4.405], [2.518, 6.231, -4.406], [-3.777, 5.34, -4.406], [2.518, 2.671, -4.406], [-0.0, 2.671, -4.406], [-1.259, 1.78, -4.405], [-2.518, 6.232, -4.406], [0.0, 9.792, -4.405], [1.259, 1.78, -4.405], [0.001, 6.231, -4.405], [-1.259, 5.341, -4.405], [-2.518, 7.121, -3.147], [1.259, 8.011, -3.147], [2.518, 3.561, -3.147], [-3.777, 8.011, -3.147], [0.0, 3.561, -3.147], [3.777, 4.451, -3.147], [0.0, 7.121, -3.147], [-1.259, 4.451, -3.147], [0.0, 0.0, -3.147], [-1.259, 8.011, -3.147], [-2.518, 3.561, -3.147], [1.259, 4.451, -3.147], [-1.259, 8.902, -1.888], [-2.518, 6.231, -1.888], [3.777, 5.341, -1.888], [2.518, 2.67, -1.888], [1.259, 5.341, -1.888], [0.0, 2.67, -1.888], [-3.777, 5.341, -1.888], [0.0, 6.231, -1.888], [1.259, 1.78, -1.888], [0.0, 9.792, -1.888], [-1.259, 5.341, -1.888], [2.518, 6.231, -1.888], [0.0, 0.0, -0.629], [-1.259, 8.011, -0.629], [0.0, 3.561, -0.629], [3.777, 4.451, -0.629], [-2.518, 3.561, -0.629], [1.259, 4.451, -0.629], [-2.518, 7.121, -0.629], [1.259, 8.011, -0.629], [2.518, 3.561, -0.629], [1.259, 0.89, -0.629], [0.0, 7.121, -0.629], [-1.259, 4.451, -0.629], [1.259, 1.78, 0.629], [0.0, 9.792, 0.629], [1.259, 5.341, 0.629], [0.0, 2.67, 0.629], [-1.259, 5.341, 0.629], [2.518, 6.231, 0.629], [-1.259, 8.902, 0.629], [-2.518, 6.231, 0.629], [-1.259, 1.78, 0.629], [2.518, 2.67, 0.629], [-3.777, 5.341, 0.629], [0.0, 6.231, 0.629], [2.518, 3.561, 1.888], [1.259, 0.89, 1.888], [-2.518, 3.561, 1.888], [1.259, 4.451, 1.888], [0.0, 7.121, 1.888], [-1.259, 4.451, 1.888], [0.0, 0.0, 1.888], [-1.259, 8.011, 1.888], [0.0, 3.561, 1.888], [3.777, 4.451, 1.888], [-2.518, 7.121, 1.888], [1.259, 8.011, 1.888], [-1.259, 1.78, 3.147], [2.518, 2.67, 3.147], [-1.259, 5.341, 3.147], [2.518, 6.231, 3.147], [-3.777, 5.341, 3.147], [0.0, 6.231, 3.147], [1.259, 1.78, 3.147], [0.0, 9.792, 3.147], [1.259, 5.341, 3.147], [0.0, 2.67, 3.147], [-1.259, 8.902, 3.147], [-2.518, 6.231, 3.147], [1.259, 8.01, 4.404], [-0.0, 7.122, 4.404], [-2.518, 7.122, 4.404], [-0.0, 3.561, 4.404], [2.517, 3.561, 4.405], [-1.259, 8.011, 4.404], [1.259, 4.45, 4.404], [-3.777, 8.011, 4.406], [3.776, 4.449, 4.404], [-1.258, 4.45, 4.405], [-0.0, 0.001, 4.404], [-2.517, 3.561, 4.405], [-1.259, 8.914, 5.662], [1.259, 5.353, 5.66], [-0.001, 2.658, 5.661], [-3.776, 5.353, 5.66], [-2.517, 6.218, 5.66], [-1.259, 1.792, 5.664], [-0.0, 9.779, 5.662], [2.518, 2.657, 5.662], [0.0, 6.217, 5.662], [2.518, 6.218, 5.662], [1.258, 1.794, 5.664], [-1.259, 5.354, 5.664], [1.259, 4.423, 6.855], [-1.259, 7.985, 6.86], [0.0, 3.587, 6.857], [-2.517, 7.148, 6.857], [3.776, 4.423, 6.865], [-1.258, 4.423, 6.864], [1.26, 7.983, 6.859], [2.517, 3.587, 6.86], [-0.0, 7.148, 6.86], [-0.001, 0.027, 6.862], [-2.517, 3.586, 6.863], [-3.776, 7.984, 6.864], [1.256, 4.933, 8.096], [0.005, 3.076, 8.096], [-2.515, 6.639, 8.099], [1.26, 8.489, 8.1], [-1.261, 8.49, 8.103], [2.512, 3.079, 8.105], [2.517, 6.641, 8.106], [0.0, 6.644, 8.105], [3.775, 4.926, 8.112], [1.26, 1.363, 8.11], [-0.002, 10.202, 8.105], [-1.253, 4.922, 8.114], [3.718, 3.679, 11.54], [-1.318, 5.453, 11.541], [1.115, 4.146, 11.27], [-3.92, 5.927, 11.276], [-0.777, 2.757, 11.96], [-0.778, 8.099, 11.962], [1.58, 1.396, 12.236], [1.581, 6.735, 12.239], [3.502, 2.697, 14.075], [-1.533, 4.48, 14.08], [1.101, 4.009, 14.167], [-3.933, 5.787, 14.169], [-0.933, 1.68, 14.81], [-0.934, 7.021, 14.811], [-3.33, 8.298, 14.988], [1.706, 6.518, 14.99], [0.92, 2.992, 16.776], [0.921, 8.331, 16.776], [-1.457, 9.626, 16.854], [-1.456, 4.285, 16.86], [1.535, 5.526, 17.595], [-3.503, 7.305, 17.594], [-0.846, 1.476, 17.68], [-0.847, 6.818, 17.683], [-1.624, 3.297, 19.468], [-1.626, 8.637, 19.461], [1.012, 2.787, 19.635], [1.014, 8.13, 19.637]]}}], "notes_on_the_results": {"notes": ["in cell 1 some or most of the terminating atoms have left the carbon, so the face is no longer as it's named", "in cells 1, 2 and 3 the relaxation counts as settled only because its last two steps gained under 0.03 eV, so its energy could fall further", "at electron barriers under 0.36 eV the Fermi level is inside r²SCAN's own conduction band, whose electrons may hold the barrier up", "the search could add or remove atoms at the chemical potentials given, as if from a reservoir, and the interface energy includes what that gained; had the two crystals been their only source, with pure elements left over, the same cells would give −4.88 J/m², or less if those elements reacted in turn"]}, "run_times": ["structure search with the learned potential PET-MAD, 4 runs (228 to 244 atoms): 1,523 to 2,591 s each on 16 vCPUs (AMD EPYC, Intel Xeon).", "r²SCAN relaxation in our DFT code, 4 runs (228 to 244 atoms): 556 to 771 s each on 16 vCPUs (AMD EPYC).", "r²SCAN single point in our DFT code (232 atoms): 809 s on 16 vCPUs (Intel Xeon).", "r²SCAN relaxation of a contact's cell in our DFT code, 4 runs (228 to 244 atoms): 280 to 977 s each on 16 vCPUs (AMD EPYC, Intel Xeon).", "r²SCAN single point of a contact's cell in our DFT code (228 atoms): 121 s on 16 vCPUs (AMD EPYC).", "r²SCAN single point of the bulk semiconductor in our DFT code (2 atoms): 3 s on 16 vCPUs (AMD EPYC).", "r²SCAN single points of the bulk references in our DFT code, 5 runs (2 to 4 atoms): 5 to 16 s each on 8 vCPUs (Intel Xeon).", "r²SCAN single point of a contact's cell in our DFT code, 2 runs (228 to 244 atoms): 104 to 144 s each on 32 vCPUs (AMD EPYC, Intel Xeon)."]}